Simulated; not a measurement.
{"formula": "Cd(H2PO2)2", "space_group": "C2/c", "property": "dielectric response", "method": {"name": "r²SCAN perturbation theory for the field, and r²SCAN+rVV10 finite displacements for the vibrations, at 0 K", "program": "dft"}, "notes": ["Any group that turns in the real crystal, and would add to the static permittivity, is held here in one orientation.", "The indices and the reflectance, at normal incidence, hold well below the gap and above the vibrations, and the polarisability is by Clausius and Mossotti's relation. A single permittivity is a mean over directions, and the single index and the reflectance follow from the mean electronic permittivity. The principal indices are listed lowest first, and the birefringence is their spread.", "Tensors have x along a and y in the plane of a and b, and a Born tensor is that of the atom at its site's listed position, with a row for each direction of the field. An element's sites are numbered in the structure's order.", "The listed frequencies are harmonic, at Γ and transverse, with each degenerate set given once. Stability away from Γ wasn't calculated.", "The remaining notes are on the crystal's structure and ground state.", "The gap in r²SCAN+rVV10 is typically 20 to 30% too narrow, by our tests."], "values": {"static_permittivity": 5.67, "electronic_permittivity": 2.75, "ionic_permittivity": 2.93, "refractive_index": 1.66, "principal_refractive_indices": [1.631, 1.666, 1.677], "birefringence": 0.046, "reflectance_below_the_gap": 0.061, "electronic_polarisability_Å3_per_formula_unit": 11.3, "static_permittivity_tensor": [[4.17, 0, -0.44], [0, 5.87, 0], [-0.44, 0, 6.98]], "electronic_permittivity_tensor": [[2.71, 0, 0.06], [0, 2.81, 0], [0.06, 0, 2.72]], "born_charges_e": [{"site": "Cd", "mean": 2.5, "tensor": [[2.4, 0, 0.06], [0, 2.66, 0], [-0.01, 0, 2.44]]}, {"site": "H1", "mean": -0.23, "tensor": [[-0.2, 0.03, -0.09], [0.01, -0.21, 0.06], [-0.09, 0.05, -0.27]]}, {"site": "H2", "mean": -0.24, "tensor": [[-0.3, -0.02, 0.05], [-0.04, -0.22, -0.02], [0.04, -0.02, -0.2]]}, {"site": "P", "mean": 2.38, "tensor": [[2.13, 0.01, 0.36], [0.22, 2.97, 0.39], [0.35, 0.46, 2.05]]}, {"site": "O1", "mean": -1.63, "tensor": [[-1.5, -0.62, -0.37], [-0.65, -1.72, -0.3], [-0.39, -0.33, -1.67]]}, {"site": "O2", "mean": -1.53, "tensor": [[-1.32, -0.55, 0.02], [-0.53, -2.14, 0.1], [0.1, 0.13, -1.12]]}], "infrared_active_frequencies_cm-1": [96, 101, 106, 129, 138, 164, 180, 183, 245, 252, 281, 342, 444, 455, 798, 810, 920, 921, 1024, 1026, 1071, 1088, 1139, 1144, 1154, 1172, 2417, 2421, 2425, 2426], "permittivity_that_each_adds": [0.31, 0.19, 0.11, 0.6, 0.02, 0.68, 0.03, 0.06, 0.2, 0.05, 0.2, 0.03, 0.09, 0.03, 0.05, 0.0, 0.0, 0.0, 0.11, 0.01, 0.0, 0.02, 0.01, 0.0, 0.01, 0.13, 0.01, 0.0, 0.01, 0.0], "other_optical_frequencies_cm-1": [54, 69, 80, 91, 115, 115, 127, 170, 177, 207, 214, 222, 252, 297, 303, 449, 468, 809, 823, 921, 924, 1055, 1076, 1083, 1086, 1152, 1157, 1165, 1166, 2417, 2422, 2437, 2442], "highest_polar_longitudinal_frequency_cm-1": 2432}, "structure": {"cell": {"a": 15.118, "b": 5.468, "c": 6.397, "beta": 103.09}, "sites": [["Cd", "4e", 0, 0.1759, 0.25], ["H", "8f", 0.1706, 0.2114, 0.9423], ["H", "8f", 0.2215, 0.3005, 0.6512], ["P", "8f", 0.1427, 0.3095, 0.734], ["O", "8f", 0.0727, 0.1322, 0.6077], ["O", "8f", 0.1153, 0.4272, 0.246]], "relaxed_in": "r²SCAN+rVV10", "starting_structure": "a measured one from the Crystallography Open Database"}, "ground_state": {"method": "r²SCAN+rVV10", "program": "dft", "energy_above_hull_meV_per_atom": 50, "magnetic_order": "none"}, "notes_on_the_results": {"notes": ["Light that passes straight through the layers has indices of 1.641 and 1.677, which differ by 0.036.", "For a field straight across the layers the static permittivity is 4.12. Of the 2.93 that the ions add to the mean permittivity, 0.68 comes from the vibration at 164 cm⁻¹ (kinetic energy 42% O, 31% P and 19% H), 0.60 from that at 129 cm⁻¹ (55% O, 30% Cd and 12% P) and 0.31 from that at 96 cm⁻¹ (59% O, 25% Cd and 13% P). The polar vibrations' mean frequency, weighted by what each adds and taken over inverse squares, is 148 cm⁻¹.", "The lowest optical vibration's kinetic energy is 80% O and 12% Cd, and the highest one's 97% H.", "The structure's symmetry forbids piezoelectricity."], "on_the_method": {"known_error": "In our tests against measurements, in r²SCAN, electronic permittivities of main-group and closed-shell compounds were typically 4% too high (65 crystals), and static ones under 20 were 4% off (85, mostly measured at room temperature), but no tested crystal was molecular or hydrogen-bonded."}}, "run_times": {"this_property": ["r²SCAN+rVV10 finite-difference Γ-point phonons with their ground state (22 atoms, 48 k-points): 2.1 min on 16 vCPUs (AMD EPYC).", "r²SCAN DFPT permittivity and Born charges with their ground state (22 atoms, 48 k-points, further k-points of its own for the field's response): 12 s on 16 vCPUs (AMD EPYC).", "Together these used 37 vCPU-minutes."]}}